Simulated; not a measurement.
{"formula": "KTlCuBr4", "space_group": "P2_1/m", "property": "band gap", "method": {"name": "HSE06, without phonons or spin–orbit coupling, but for the values that name the coupling", "program": "dft", "known_error": "In our tests on 44 magnetic insulators of 3d metals, HSE06 missed the measured gap, mostly an edge of absorption, by 0.7 eV on average, and was usually too wide."}, "notes": ["Whether the gap is direct is judged in the zone of the magnetic cell, which is twice as large as the crystal's primitive cell and folds its bands.", "That is with the moments along c, and is only an estimate, since a magnet's band edges may be other states in the two methods.", "The remaining notes are on the crystal's structure and ground state.", "r²SCAN binds monovalent Cu in halides too weakly against divalent Cu and the metal, by 0.3 to 0.5 eV for each Cu atom in our tests against measurement. So it makes the real CuCl, CuBr and CuI unstable, and halides with less Cu too stable.", "r²SCAN+rVV10 can choose the wrong magnetic order, or give one to a crystal that really has none."], "caution": "The crystal's structure or ground state is in some doubt; see the notes after the results.", "values": {"band_gap_eV": 1.37, "gap_type": "indirect", "least_direct_gap_eV": 1.45, "band_gap_with_spin_orbit_eV": 1.35, "sizes_of_the_largest_moments_within_atomic_spheres_μB": {"Cu": 0.54, "Br": 0.11}}, "structure": {"cell": {"a": 7.256, "b": 6.762, "c": 9.18, "beta": 108.42}, "sites": [["K", "2e", 0.2313, 0.25, 0.0484], ["Tl", "2e", 0.3027, 0.25, 0.5833], ["Cu", "2e", 0.7934, 0.25, 0.2085], ["Br", "2e", 0.5836, 0.25, 0.3676], ["Br", "2e", 0.6173, 0.25, 0.9358], ["Br", "4f", -0.0228, 0.0055, 0.7284]], "relaxed_in": "r²SCAN+rVV10", "starting_structure": "a calculated one from the Alexandria database"}, "ground_state": {"method": "r²SCAN+rVV10", "program": "dft", "energy_above_hull_meV_per_atom": 34, "band_gap_eV": 0.22, "band_gap_with_spin_orbit_eV": 0.21, "magnetic_order": "antiferromagnetic"}, "notes_on_the_results": {"notes": ["The gap with spin–orbit coupling is HSE06's, less the 0.02 eV that the coupling takes from the gap in r²SCAN+rVV10 on this structure.", "The coupling changes the ground state's gap by at most a third, and on average narrows its direct gaps by under a third of the least one, so the bands are taken not to be inverted by it.", "The remaining notes are on the crystal's structure and ground state.", "The ground state's band edges weren't searched for again with spin–orbit coupling, so its gap with that may be too wide."]}, "run_times": {"this_property": ["HSE06 single point with band energies, 4 runs (28 atoms, 8 k-points, spin-polarised): from 98 s (bands at 7 k-points) to 2.7 min (bands at 15 k-points) on 32 vCPUs (Intel Xeon), summing to 8.6 min."]}}